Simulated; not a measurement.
{"formula": "La2Mn3RhP4", "space_group": "P-4m2", "property": "magnetic moments under pressure", "method": {"name": "r²SCAN, from cells of slightly less and more volume with the shape and atoms relaxed, at 0 K", "program": "dft", "known_error": "In our tests of r²SCAN on three strongly magnetic metals, the net moment's fall with pressure was within 12% of the measured one in two of them, but three times too small in YFe₂, and in 29 crystals whose d ln m/d ln V was 1 or more, another meta-GGA found no magnetic order in half, and typically differed by a factor of two in the rest."}, "notes": ["The remaining notes are on the crystal's structure and ground state.", "r²SCAN can give a metal moments that are too large, or that the real one lacks, and can choose the wrong order."], "caution": "The crystal's structure or ground state is in some doubt; see the notes after the results.", "values": {"log_moment_slope_with_log_volume": 0.49, "hydrostatic_bulk_modulus_GPa": 73.2}, "structure": {"cell": {"a": 3.942, "c": 11.756}, "sites": [["La", "2g", 0, 0.5, 0.2591], ["Mn", "1a", 0, 0, 0], ["Mn", "1b", 0.5, 0.5, 0], ["Mn", "1c", 0.5, 0.5, 0.5], ["Rh", "1d", 0, 0, 0.5], ["P", "2g", 0, 0.5, 0.6156], ["P", "2g", 0, 0.5, 0.8832]], "relaxed_in": "r²SCAN", "starting_structure": "a calculated one, made by putting other elements into a structure from the Materials Project or the Crystallography Open Database and relaxing it with the learned potential PET-OMat"}, "ground_state": {"method": "r²SCAN", "program": "dft", "energy_above_hull_meV_per_atom": 52, "magnetic_order": "ferrimagnetic", "kind_of_order_is_decided_in_this_method": false}, "notes_on_the_results": {"notes": ["With 2% less and more volume (steps of 0.02 in ln V), and the shape and atoms relaxed, in the same magnetic order, the pressure changes by +1.55 and −1.38 GPa, which is a bulk modulus of 73.2 GPa. Each 1% of volume changes a by 0.11% and c by 0.77%.", "The integral of the spin density's size, which is 1.25 μB per atom, changes by −1.09% when squeezed and by +0.87% when stretched, so d ln m/d ln V is 0.49. The net moment changes by +0.002 and −0.043 μB per formula unit.", "The remaining notes are on the crystal's structure and ground state.", "The magnetic order is undecided, since the lowest states are too close to rank with confidence."]}, "run_times": {"this_property": ["r²SCAN relaxation in a fixed cell, 7 runs (10 atoms, 486 k-points, spin-polarised): from 22 s (2 steps) to 46 s (3 steps) on 16 vCPUs (Intel Xeon), summing to 4.0 min."]}}